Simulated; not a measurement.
{"formula": "Ba6IrO2", "space_group": "C2/m", "property": "one free layer's structure and bands, and the energy to peel it off the crystal", "method": {"name": "r²SCAN+rVV10", "program": "dft", "known_error": "Layers with moments or a Hubbard U are all but untested against measurement, and in our tests of r²SCAN+rVV10 on others its exfoliation energies lay within the wide scatter of measurements for three crystals and 35% under the one measurement for a fourth, and of gapless layers only graphene has been compared, whose work function it put 0.3 eV too low."}, "notes": ["Energies are for each Å² that the layer has in the crystal.", "The layer's values leave out spin–orbit coupling.", "r²SCAN can give a metal moments that the real one lacks, so the layer's may be false, and so may the bands that it has with them.", "The layer was relaxed with about 14 Å of vacuum between its images, keeping its symmetry, and wasn't tested for distortions or unstable vibrations. Its cell is converged to about 0.3% by its stress, with any steps made between relaxations in fixed cells.", "The space group and the ground state are the bulk crystal's, as are the sizes of the errors in the later notes, though their warnings about the method hold for the layer too."], "caution": "Some of these results are doubtful; see the notes after them.", "values": {"exfoliation_energy_meV_per_Å2": null, "exfoliation_energy_without_relaxing_the_layer_meV_per_Å2": 29.9, "layer_band_gap_eV": null, "layer_spacing_in_the_crystal_Å": 6.59, "shortest_contact_between_layers_Å": 4.62}, "structure": {"free_layer": {"layer_group_in_its_standard_setting": "c2/m11", "cell": {"a": 4.47, "b": 12.757, "gamma": 100.09}, "columns": ["element", "x", "y", "height_Å"], "atoms": [["Ba", 0.5269, 0.0538, -1.898], ["Ba", 0.7173, 0.4346, -1.327], ["Ba", 0.8838, 0.7676, -1.09], ["Ba", 0.1162, 0.2324, 1.09], ["Ba", 0.2827, 0.5654, 1.327], ["Ba", 0.4731, 0.9462, 1.898], ["Ir", 0.0, 0.0, 0.0], ["O", 0.2021, 0.4042, -0.125], ["O", 0.7979, 0.5958, 0.125]], "relaxed_in": "r²SCAN+rVV10"}, "bulk_crystal": {"cell": {"a": 14.784, "b": 4.384, "c": 12.053, "beta": 96.11}, "sites": [["Ba", "4i", 0.109, 0, 0.2408], ["Ba", "4i", 0.1762, 0, 0.5849], ["Ba", "4i", 0.3809, 0, 0.0718], ["Ir", "2a", 0, 0, 0], ["O", "4i", 0.2327, 0, 0.3949]], "relaxed_in": "r²SCAN+rVV10", "starting_structure": "a calculated one from the Alexandria database"}}, "ground_state": {"method": "r²SCAN+rVV10", "program": "dft", "energy_above_hull_meV_per_atom": 110, "magnetic_order": "none", "kind_of_order_is_decided_in_this_method": false}, "notes_on_the_results": {"notes": ["As the free layer relaxes it breaks or forms bonds (Ba–Ba goes from 6.31 to 4.82 Å), so it's no longer the crystal's layer. So the relaxed layer's figures are unreliable, and none is given as a value. Its structure is given as its runs left it.", "The layer changes its shape when it's freed, with atoms moving by up to 0.9 Å.", "By an estimate from runs of rigid layers, the crystal would gain 0.2 meV/Å² by sliding its layers to another stacking.", "Unlike the crystal, the free layer has moments, from a start with parallel spins, which alone was tried.", "The shortest contact between the crystal's layers is Ba–Ba, which may be partly a chemical bond, unlike those in the van der Waals crystals of our tests.", "The remaining notes are on the crystal's structure and ground state.", "Another structure of this formula, one from Alexandria in space group C2/c, lies 27 meV per atom below the crystal.", "A rougher run with a net moment of 1 μB held in the primitive cell lay 7.6 meV per atom lower, so a state with moments probably lies lower."]}, "run_times": {"this_property": ["r²SCAN+rVV10 single point, 18 runs (9 atoms): from 17 s (52 k-points, cell with vacuum) to 1.7 min (52 k-points, spin-polarised, cell with vacuum) on 16 vCPUs, summing to 13 min.", "r²SCAN+rVV10 relaxation in a fixed cell, 7 runs (9 atoms, 52 k-points, spin-polarised, cell with vacuum): from 59 s (5 steps) to 1.7 min (6 steps) on 16 vCPUs (AMD EPYC), summing to 9.1 min.", "r²SCAN+rVV10 single point with band energies (9 atoms, 65 k-points, bands at 98 k-points, spin-polarised, cell with vacuum): 91 s on 16 vCPUs (AMD EPYC).", "Together these used 6.2 vCPU-hours."]}}